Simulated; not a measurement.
{"formula": "Ba6Ge2NF", "space_group": "P2_1/c", "property": "Seebeck coefficient against doping and temperature", "of": {"carriers": "electrons"}, "method": {"name": "Boltzmann equation at a constant relaxation time, on r²SCAN's bands with spin–orbit coupling and without rVV10", "program": "The DFT code and BoltzTraP2 26.3.1", "known_error": "In our tests on 18 doped crystals with gaps under 1 eV in r²SCAN, it missed 76 measured coefficients by 24 μV/K in the median, and nine in ten by under 100. Our checks add no k-points between the lines that a note describes, so a value can occasionally be off by several times what they show, above all where many bands cross near an edge, as in a supercell."}, "notes": ["The undoped values hang on the gap, and the coefficient above all on the assumption that electrons and holes have the same relaxation time. At 300 K they hold only for a perfect crystal, since a real one's defects can outnumber so few carriers.", "Each mass is that of one parabolic band with as many electrons and the same conductivity or Seebeck coefficient. Those are of the electrons alone, and count the undoped crystal's own among them.", "The values without an axis are for grains of all orientations side by side. In so low a symmetry the axes are the conductivity's principal ones, which are found anew at each doping and temperature.", "While one sign of carrier conducts, the coefficient depends on how the relaxation time changes with energy, and not on its length. The second set of values has scattering in proportion to the density of states, which in doped crystals missed measurements by more, nearly always falling short, and sometimes had the wrong sign.", "Doping only moves the Fermi level in the static crystal's bands, which is crude at 10²¹ per cm³. Phonon drag and polarons are left out, and whether the crystal can be so doped or so heated isn't calculated."], "caution": "Some of these results are doubtful; see the notes after them.", "structure": {"cell": {"a": 7.577, "b": 7.711, "c": 13.216, "beta": 125.01}, "sites": [["Ba", "4e", 0.1605, 0.2179, 0.4588], ["Ba", "4e", 0.2384, 0.7038, 0.4569], ["Ba", "4e", 0.3227, 0.0188, 0.242], ["Ge", "4e", 0.2369, 0.0403, 0.7496], ["N", "2a", 0, 0, 0], ["F", "2d", 0.5, 0, 0.5]], "relaxed_in": "r²SCAN+rVV10", "starting_structure": "a calculated one from the Alexandria database"}, "values": {"net_doping_per_cm3": [1e+18, 1e+19, 1e+20, 1e+21], "seebeck_coefficient_microvolt_per_K": {"300 K": [-448, -254, -94, -50], "600 K": [-464, -356, -182, -86], "900 K": [-64, -298, -250, -119]}, "seebeck_coefficient_with_scattering_by_density_of_states_microvolt_per_K": {"300 K": [-399, -207, -51, -4], "600 K": [-462, -286, -102, 0], "900 K": [-294, -304, -152, -16]}, "seebeck_coefficient_by_axis_microvolt_per_K": {"best conducting": {"300 K": [-440, -246, -84, -58], "600 K": [-472, -336, -158, -102], "900 K": [-115, -300, -269, -139]}, "second": {"300 K": [-452, -258, -98, -40], "600 K": [-494, -366, -192, -62], "900 K": [-156, -345, -218, -89]}, "third": {"300 K": [-467, -274, -116, -51], "600 K": [-381, -392, -217, -87], "900 K": [125, -207, -276, -118]}}, "conductivity_over_relaxation_time_1e18_per_ohm_m_s": {"300 K": [0.044, 0.44, 3.9, 25], "600 K": [0.044, 0.38, 3.4, 23], "900 K": [0.27, 0.41, 2.9, 21]}, "conductivity_over_relaxation_time_by_axis_1e18_per_ohm_m_s": {"best conducting": {"300 K": [0.069, 0.67, 5.5, 32], "600 K": [0.06, 0.52, 4.5, 31], "900 K": [0.3, 0.5, 3.5, 29]}, "second": {"300 K": [0.047, 0.47, 4.4, 24], "600 K": [0.048, 0.42, 4.0, 22], "900 K": [0.29, 0.48, 3.4, 19]}, "third": {"300 K": [0.017, 0.17, 1.8, 20], "600 K": [0.022, 0.18, 1.8, 17], "900 K": [0.22, 0.26, 1.7, 15]}}, "undoped_seebeck_coefficient_microvolt_per_K": {"300 K": null, "600 K": null, "900 K": -18}, "undoped_seebeck_coefficient_with_scattering_by_density_of_states_microvolt_per_K": {"300 K": -862, "600 K": -440, "900 K": -283}, "undoped_seebeck_coefficient_by_axis_microvolt_per_K": {"best conducting": {"300 K": null, "600 K": -150, "900 K": -70}, "second": {"300 K": -312, "600 K": -152, "900 K": -114}, "third": {"300 K": 530, "600 K": 275, "900 K": 166}}, "undoped_conductivity_over_relaxation_time_1e18_per_ohm_m_s": {"300 K": 1.9e-05, "600 K": 0.02, "900 K": 0.27}, "undoped_conductivity_over_relaxation_time_by_axis_1e18_per_ohm_m_s": {"best conducting": {"300 K": 2.5e-05, "600 K": 0.025, "900 K": 0.29}, "second": {"300 K": 1.8e-05, "600 K": 0.02, "900 K": 0.28}, "third": {"300 K": 1.4e-05, "600 K": 0.016, "900 K": 0.23}}, "undoped_carriers_of_each_sign_per_cm3": {"300 K": 250000000000000.0, "600 K": 3.1e+17, "900 K": 4.9e+18}, "fermi_level_above_the_conduction_band_bottom_eV": {"300 K": [-0.07, -0.01, 0.1, 0.31], "600 K": [-0.2, -0.08, 0.06, 0.29], "900 K": [-0.24, -0.17, 0.01, 0.26]}, "conductivity_mass_in_electron_masses": {"300 K": [0.64, 0.65, 0.72, 1.1], "600 K": [0.75, 0.75, 0.82, 1.2], "900 K": [0.91, 0.92, 0.97, 1.3]}, "seebeck_mass_in_electron_masses": {"300 K": [0.7, 0.7, 0.72, 1.7], "600 K": [0.8, 0.8, 0.88, 1.5], "900 K": [1.0, 1.0, 1.1, 1.5]}, "highest_power_factor_over_relaxation_time_1e10_W_per_m_K2_s": {"300 K": 6.5, "600 K": 18, "900 K": 30}, "doping_at_that_power_factor_per_cm3": {"300 K": 9e+20, "600 K": 8e+20, "900 K": 9e+20}, "seebeck_coefficient_at_that_power_factor_microvolt_per_K": {"300 K": -53, "600 K": -93, "900 K": -126}, "with_a_coefficient_of_at_least_100_microvolt_per_K": {"highest_power_factor_over_relaxation_time_1e10_W_per_m_K2_s": {"300 K": 3.7, "600 K": 17}, "doping_at_that_power_factor_per_cm3": {"300 K": 4e+19, "600 K": 7e+20}, "seebeck_coefficient_at_that_power_factor_microvolt_per_K": {"300 K": -144, "600 K": -100}}, "gap_of_these_bands_eV": 0.62}, "ground_state": {"method": "r²SCAN+rVV10", "program": "dft", "energy_above_hull_meV_per_atom": 0, "magnetic_order": "none"}, "notes_on_the_results": {"notes": ["The undoped crystal's own electrons and holes change the coefficient by 10 μV/K or more up to 10¹⁸ per cm³ at 600 K and up to 10¹⁹ at 900 K, and the second set's often at heavier doping and lower temperature too. Those values hang on the gap, and on giving electrons and holes the same relaxation time. r²SCAN usually makes a gap too narrow.", "The bands have a gap of 0.62 eV, against a gap of 0.62 eV without spin–orbit coupling.", "Within 0.3 eV of their bottom, the conduction bands have minima at Γ (one valley) and at Γ (one valley, 0.21 eV higher).", "The sums count the calculated bands' states within 1.2 eV of the band edges, with BoltzTraP2's limit on the Fermi function's argument (fd._FD_XMAX) set to 60. For the second set, our script finds the mean squared velocity at each energy in bins of 0.005 meV, on up to eight randomly shifted k-meshes.", "BoltzTraP2 interpolated the bands from 720 k-points that symmetry leaves distinct, and misses further points near the edges by about 3 meV. The crystal's lattice planes lie up to 10.8 Å apart, so each k-point near a band edge was put on a line of 12 across the zone, at right angles to those planes. As a check, the sums were repeated with lines of half as many, and with a Fourier series that is smoother from one line to the next, each time with other random shifts. That changes the given tables of Seebeck coefficients and conductivities by 5% or less, with a coefficient's size taken as at least 86 μV/K and at most 500. Any that it changes by over 5%, or doesn't give, is null, as is an axis's coefficient wherever its conductivity is. So is any mass or power factor that rests on one, or itself changes by over 10%, or whose best doping isn't settled.", "The highest power factor is sought among the dopings of 10¹⁷ to 10²¹ per cm³ that give the coefficient the carriers' own sign, and leave the Fermi level within 0.5 eV of the gap. At 300 and 600 K its coefficient is under 100 μV/K in size, so the carriers' own conduction of heat would leave a poor thermoelectric.", "The remaining notes are on the crystal's structure and ground state.", "At its size, the gap in r²SCAN+rVV10 is typically 20 to 40% too narrow, by our tests, and can be under half the real one."]}, "run_times": {"this_property": ["r²SCAN single point (20 atoms, 18 k-points): 18 s on 4 vCPUs (AMD EPYC).", "r²SCAN single point (20 atoms, 72 k-points): 17 s on 16 vCPUs (AMD EPYC).", "r²SCAN single point with band energies, 2 runs (20 atoms, 36 k-points): 15 s (bands at 20 k-points) and 29 s (bands at 97 k-points) on 16 vCPUs (AMD EPYC).", "r²SCAN+SOC single point with band energies, 4 runs (20 atoms, 36 k-points): from 54 s (bands at 25 k-points) to 4.3 min (bands at 134 k-points) on 16 vCPUs (Intel Xeon), summing to 12 min.", "r²SCAN+SOC single point with band energies, 2 runs (20 atoms, 36 k-points, bands at 167 k-points): 3.0 to 3.9 min each on 16 vCPUs (Intel Xeon).", "BoltzTraP2, band interpolation and Boltzmann transport, 3 runs (20 atoms, 24 bands): from 10 s to 11 s (both of those: 720 irreducible k-points) on 4 vCPUs (AMD EPYC), summing to 32 s.", "BoltzTraP2, band interpolation and search for valleys (20 atoms, 24 bands, 392 irreducible k-points): 2 s on 4 vCPUs (Intel Xeon).", "Together these used 5.4 vCPU-hours."]}}